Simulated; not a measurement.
{"formula": "Cd2Sn2SbP3", "space_group": "C2", "property": "point defect", "of": {"defect": "Sn vacancy"}, "method": {"name": "r²SCAN+rVV10 supercell at one k-point, searched from several starting structures in PBEsol, corrected for its size, and set against HSE06's band edges", "program": "VASP 6.6.1, with our DFT code for the band edges and the permittivity, and pydefect 0.10.1 for the correction"}, "notes": ["At a charge of −2 or above, the vacancy's holes can bond the anions around it in many ways. So further starting structures brought those anions together, or moved one towards the empty site. The most promising new structures, if any, were also relaxed in r²SCAN+rVV10, and count where it finds them clearly lower. A still lower one isn't ruled out."], "caution": "Some of these results are doubtful; see the notes after them.", "values": {"host_band_gap_eV": 0.8, "stable_charges": [0], "transition_levels": [], "formation_energy_with_fermi_level_at_valence_band_top_eV": {"+2": 1.64, "+1": 1.79, "0": 1.17, "-1": 2.45, "-2": 3.42}, "formation_energy_with_fermi_level_in_mid_gap_eV": 1.17, "growth_for_these_energies": {"favours_the_defect": "most", "chemical_potentials_from_elements_at_0_K_eV": {"Sn": -0.05}, "in_equilibrium_with": ["the phases into which the crystal would decompose, in its place", "elemental Sb", "solid CdSnSb₂ from the Materials Project", "solid CdSb from the Materials Project"]}, "opposite_growth": {"chemical_potentials_from_elements_at_0_K_eV": {"Sn": 0.0}, "in_equilibrium_with": ["the phases into which the crystal would decompose, in its place", "elemental Sn"], "adds_to_formation_energy_eV": 0.05}}, "structure": {"cell": {"a": 13.273, "b": 6.029, "c": 6.097, "beta": 116.65}, "sites": [["Cd", "4c", 0.1358, 0, 0.8632], ["Sn", "4c", 0.1286, 0.5332, 0.3909], ["Sb", "2a", 0, 0.2603, 0], ["P", "2b", 0, 0.7672, 0.5], ["P", "4c", 0.2505, 0.2739, 0.7393]], "relaxed_in": "r²SCAN+rVV10", "starting_structure": "a calculated one from the Open Quantum Materials Database"}, "ground_state": {"method": "r²SCAN+rVV10", "program": "our DFT code", "energy_above_hull_meV_per_atom": 25, "magnetic_order": "none"}, "notes_on_the_results": {"notes": ["Charges from +4 to −4 were calculated, in a supercell of 48 atoms whose images lie 11.3 Å apart. There, at one mean-value k-point, away from Γ, VASP relaxed 59 defect structures with PBEsol, and then, with r²SCAN+rVV10, the best at each charge that the defect held. A relaxation stops, often at its first step in the second functional, once it is predicted to gain under 4 meV more in the first or 8 meV in the second, and that gain is counted. One that runs out of steps may have up to 50 meV left. The size correction (after Kumagai and Oba) uses a static permittivity of 13.3 to 14.7 by axis, from our DFT code's perturbation theory with r²SCAN. That functional gives this crystal a direct gap of only 0.48 eV, so the permittivity is a rough one, from a coarse k-mesh that avoids the points of high symmetry.", "Aligned by the mean electrostatic potential, HSE06's valence-band top lies 0.21 eV below r²SCAN+rVV10's, and its conduction-band bottom 0.14 eV above r²SCAN+rVV10's, whose gap is 0.45 eV with the supercell's settings. These values leave out spin–orbit coupling, which narrows the ground state's gap by 0.05 eV. Unless it is said below, a deep level stays put while those edges move, so its depth changes by that edge's shift.", "The defect is neutral at every Fermi level, with no level in the gap. No positive state was found to be stable in the gap (though the crossing (+2/0) lies only 0.24 eV inside the valence band). No negative state was found to be stable in the gap (though the crossing (0/−1) lies only 0.48 eV inside the conduction band).", "At a charge of 0, one Sb atom nearby moves 2.4 Å, into the empty site, and then has 3 P at 2.58 Å.", "At a charge of +2 it or the atoms near it can rearrange, but the best such structure that was found misses being stable by 0.47 eV where it comes nearest: one P atom nearby moves 2.5 Å, into the empty site, and then has 2 P at 2.21 to 2.25 Å and 1 Sb at 2.57 Å.", "These energies put the crystal 25 meV per atom above its competing phases of other formulas, which is within the functional's error, so it is taken as level with them, which narrows the chemical potentials' range or fixes them.", "With the Fermi level at the valence-band top, the formation energy is 2.93 eV at a charge of +4, 2.19 eV at +3, 5.11 eV at −3 and 6.63 eV at −4. By these runs those charges are never stable, and in a larger cell the defect may not keep them.", "At a charge of +1, where it isn't stable, the last carriers may be the band's own, which only so small a cell holds near the defect. At a charge of 0 it has in effect become Sb on Sn's site beside a vacancy of Sb. No barrier to that change was calculated, so a plain vacancy may persist, with other levels. Only the nearest neighbours are listed, so longer bonds may be left out.", "The remaining notes are on the crystal's structure and ground state.", "In r²SCAN+rVV10, a gap as narrow as this crystal's is often half the real one, or less."], "on_the_method": {"known_error": "This sort of defect wasn't checked systematically, but donors' levels deeper than 0.1 eV were 0.4 eV from measured ones on average, and anion vacancies' 0.6 eV; formation energies were 0.5 eV off for Schottky and Frenkel pairs, nearly all in halides, and a like calculation of neutral oxygen vacancies was 0.8 eV off."}}, "run_times": {"this_property": ["Our DFT code, r²SCAN single point, 2 runs (8 atoms): 21 s (50 k-points) and 29 s (200 k-points) on 4 vCPUs.", "Our DFT code, r²SCAN single point with band energies, 2 runs (8 atoms, 120 k-points): 11 s (bands at 5 k-points) and 71 s (bands at 180 k-points) on 4 vCPUs.", "Our DFT code, HSE06 single point with band energies (8 atoms, 75 k-points, bands at 1 k-point): 83 s on 16 vCPUs (AMD EPYC).", "Our DFT code, r²SCAN single point with band energies (8 atoms, 5×5×5 k-mesh, bands at 4 k-points): 10 s on 4 vCPUs (AMD EPYC 9R45).", "Our DFT code, r²SCAN DFPT permittivity and Born charges with their ground state (8 atoms, 48 k-points): 8.2 min on 4 vCPUs (Intel Xeon Platinum 8488C).", "Our DFT code, r²SCAN DFPT Γ-point phonons with their ground state (8 atoms, 48 k-points): 40 min on 4 vCPUs (Intel Xeon 6975P-C).", "pydefect, finite-size charge corrections, 54 runs: 1 to 3 s each on 4 vCPUs (AMD EPYC), summing to 1.8 min.", "Its runs, timed or not, include those on the perfect crystal, and any on an element, but not those behind its hull of competing phases."]}}